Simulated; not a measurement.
{"formula": "Fe2Pd5", "space_group": "C2/c", "property": "relaxed structure and formation energy", "method": {"name": "r²SCAN", "program": "dft", "known_error": "On magnetic metals in our tests, it missed measured formation enthalpies by 0.08 eV per atom and volumes by 2% on average. Its competing phases and elements may have used any of our builds. Put on one zero, their energies agreed within 0.13 meV per atom in nine of ten, but about one magnetic run in fifty ended in another state."}, "notes": ["A learned potential took the relaxation's first steps, and DFT finished it. No distortion of lower symmetry was looked for, except any that an order of spins or orbitals brings, so the crystal may be unstable against one.", "The hull is built from a list of measured and predicted phases of these elements, in the same method. Most of those were relaxed by a learned potential and then loosely by DFT, which in a few left the potential's cell as it was.", "In our tests the cohesive energies of 22 transition metals missed by 0.4 eV per atom on average, and a compound carries its elements' errors in proportion.", "The states at the Fermi level are averaged over about 0.1 eV.", "A label such as Pd1 counts that element's sites, in the structure's order.", "The formation energy is relative to ferromagnetic bcc Fe and fcc Pd (ferromagnetic in r²SCAN, unlike the real metal; the moments lower that metal by about 10 meV per Pd atom).", "Our list of phases has no other structure of this formula, so none was compared.", "r²SCAN puts the magnetic metals Cr, Fe and Co too low in energy beside many of their compounds, so one that has been made can seem unstable, most of all where that element is among its competing phases. In our tests, the formation energies of CoSb, Co₂P, Zr₂Co, HfCo₂, FeGe, FeSi and Cr₃Si lay about 0.1 to 0.2 eV per atom above measured ones, but those of Pt's alloys with Cr or Fe (CrPt₃, FePt, FePt₃ and Fe₃Pt) lay about as far below.", "r²SCAN can give a metal moments that are too large, or that the real one lacks, and can choose the wrong order."], "structure": {"cell": {"a": 12.267, "b": 4.648, "c": 7.09, "beta": 94.59}, "sites": [["Fe", "8f", 0.0794, 0.1874, 0.1049], ["Pd", "4e", 0, 0.7112, 0.25], ["Pd", "8f", 0.1295, 0.3166, 0.4569], ["Pd", "8f", 0.2152, 0.1709, 0.8218]], "relaxed_in": "r²SCAN", "before_relaxation": {"source": "a calculated one from the Alexandria database", "space_group": "C2/c", "cell": {"a": 12.267, "b": 4.715, "c": 7.124, "beta": 94.31}, "sites": [["Fe", "8f", 0.0773, 0.1775, 0.1048], ["Pd", "4e", 0, 0.7009, 0.25], ["Pd", "8f", 0.1313, 0.3217, 0.4575], ["Pd", "8f", 0.2147, 0.167, 0.8222]]}}, "values": {"formation_energy_eV_per_atom": -0.128, "energy_above_hull_meV_per_atom": 31, "cohesive_energy_eV_per_atom": 4.39, "band_gap_eV": 0.0, "states_at_fermi_level_per_eV_per_atom": 0.62, "unenhanced_sommerfeld_coefficient_mJ_per_K2_per_mol_of_atoms": 1.46, "density_g_per_cm3": 10.61, "volume_Å3_per_atom": 14.39, "magnetic_order": "ferromagnetic", "kind_of_order_is_decided_in_this_method": true, "net_moment_μB_per_formula_unit": 8.28, "dimensions_of_bonding": 3, "is_polar": false, "nearest_neighbours_Å": {"Fe–Pd": 2.59}, "neighbours": {"Fe": "10 Pd at 2.59 to 2.85 Å and 2 Fe at 2.93 and 2.94 Å [anticuboctahedron]", "Pd1": "6 Fe (2 at 2.66, 2 at 2.67 and 2 at 2.85 Å) and 6 Pd (2 at 2.70, 2 at 2.72 and 2 at 2.77 Å) [anticuboctahedron]", "Pd2": "4 Fe (1 at 2.59, 2 at 2.63 and 1 at 2.66 Å) and 8 Pd at 2.71 to 3.04 Å [anticuboctahedron]", "Pd3": "3 Fe (1 at 2.62, 1 at 2.71 and 1 at 2.74 Å) and 9 Pd at 2.70 to 2.89 Å [anticuboctahedron]"}, "lowest_mixture_of_other_formulas": [{"formula": "FePd2", "space_group": "I4/mmm", "share_of_atoms": 0.571, "formation_energy_eV_per_atom": -0.161, "structure_is_from": "Alexandria"}, {"formula": "Fe2Pd7", "space_group": "Fmmm", "share_of_atoms": 0.429, "formation_energy_eV_per_atom": -0.157, "structure_is_by_analogy": true}], "energy_above_that_mixture_meV_per_atom": 31}, "notes_on_the_results": {"notes": ["The relaxed crystal is itself among the listed phases, one from Alexandria."]}, "run_times": {"relaxation_and_ground_state": ["The learned potential PET-OMat, first guess at the structure, which DFT may not use (14 atoms): 7 s on 4 vCPUs (AMD EPYC).", "r²SCAN single point, 10 runs: from 14 s (14 atoms, 162 k-points, light settings) to 4.1 min (28 atoms, 81 k-points, spin-polarised, light settings) on 4 vCPUs, summing to 11 min.", "r²SCAN single point, 5 runs (spin-polarised, light settings): from 20 s (14 atoms, 162 k-points) to 2.1 min (56 atoms, 64 k-points) on 16 vCPUs (Intel Xeon), summing to 4.7 min.", "r²SCAN single point, 6 runs (spin-polarised): from 3 s (28 atoms, 96 k-points, light settings) to 4 s (28 atoms, 210 k-points) on one H100 GPU, summing to 22 s.", "r²SCAN relaxation, 3 runs (spin-polarised): from 44 s (14 atoms, 225 k-points, 6 steps) to 1.8 min (14 atoms, 480 k-points, 5 steps) on 16 vCPUs (Intel Xeon), summing to 3.3 min.", "r²SCAN single point (14 atoms, 162 k-points, spin-polarised, light settings): 3.3 min on 4 vCPUs (Intel Xeon Platinum 8488C).", "r²SCAN single point with band energies, 2 runs (14 atoms, 480 k-points, spin-polarised): 4 s (bands at 158 k-points) and 5 s (bands at 157 k-points) on one H100 GPU.", "Together these used 3.1 vCPU-hours and 31 s of an H100."]}}